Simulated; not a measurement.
{"material": "amorphous Y₇₁Si₂₉ oxynitride with 5% N", "family": "amorphous high-κ oxides", "design": {"base": "Y", "second": "Si", "second_percent": 29, "third": null, "third_percent": 0, "fourth": null, "fourth_percent": 0, "nitrogen": 5}, "nominal_atomic_percent": {"N": 3.08, "O": 58.53, "Si": 11.13, "Y": 27.26}, "method": "One cell of this glass, which learned potentials quenched from the melt and DFT then relaxed. One cell's values scatter about the glass's. Springs kept the hot anions from pairing. So fast a quench leaves more disorder than a real glass has, and the composition may really crystallise or unmix. VASP then calculated the cells in r²SCAN+rVV10 at one k-point, without spin. A cell counts as relaxed if no force is over 0.15 eV/Å. A learned potential proposes how the ions follow a strain or a field, and directions in which it slides are pinned. That can leave one cell's modulus a fifth too high. The moduli are Voigt's averages, an upper bound. Neighbours are counted within 1.32 times the cation's usual distance to its three nearest anions, and their means are over the cations. The mean bond length averages each kind of bond's median. The formation energy is from the elements' crystals and molecules, whose runs had their own cutoff and k-meshes, with no correction. The electrons' responses are plain r²SCAN's. The spectrum is of independent electrons on a finer mesh, with the empty bands raised by HSE06's shift. Tauc's line is fitted where α is 30,000 to 200,000 per cm, and no gap is given where it ends well below the cells' lowest transitions. The index is at 633 nm, from ε∞ in a finite field, with that spectrum's dispersion.", "check_against_measurements": {"summary": "Against measurements on dense films and bulk glasses of oxides and oxynitrides, this method's mean error, and its root-mean-square error in a change, were: density 1% low and 5% (45 cases); Young's modulus 18% low and 21% (29 cases); index 1% high and 3% (34 cases); dielectric constant κ 3% low and 37% (76 cases); Tauc gap 13% low and 23% (31 cases, and 1 with no value). Over amorphous materials of all sorts, they were 1% high and 2% for 50 bond lengths, and 1% high and 13% for 53 coordination numbers. No formation energy or thermal conductivity was compared.", "properties": {"density": {"bar": "met", "least_change_taken_as_resolved": "12%"}, "Young's modulus": {"bar": "missed, with an error in a change of 21% (23% among films), against a bar of 11% and 64% for predicting no change", "least_change_taken_as_resolved": "26%"}, "refractive index": {"bar": "missed, with an error in a change of 4.1% among films, against a bar of 3.5% and 19% for predicting no change", "least_change_taken_as_resolved": "7%"}, "dielectric constant κ": {"bar": "missed, with an error in a change of 37% (45% among films), against a bar of 15% and 90% for predicting no change", "least_change_taken_as_resolved": "57%"}, "Tauc gap": {"bar": "missed, with an error in a change of 23%, against a bar of 9% and 39% for predicting no change", "least_change_taken_as_resolved": "26%"}, "mean bond length": {"bar": "missed, with an error in a change of 2.7% among films, against a bar of 2% and 22% for predicting no change", "least_change_taken_as_resolved": "4%"}, "mean coordination number": {"bar": "missed, with an error in a change of 13% (15% among films), against a bar of 10% and 69% for predicting no change", "least_change_taken_as_resolved": "17%"}}}, "atoms_in_the_cell": {"N": 3, "O": 58, "Si": 11, "Y": 27}, "density_g_per_cm3": 4.542, "youngs_modulus_gpa": 104.079, "mean_coordination": 5.789, "mean_bond_length_angstrom": 2.184, "formation_energy_ev_per_atom": -3.509, "bulk_modulus_gpa": 76.097, "shear_modulus_gpa": 40.91, "failures": [], "structure_from_the_learned_potential": {"cubic_cell_side_angstrom": 11.069, "positions_angstrom": {"N": [[4.255, 9.672, 4.631], [10.719, 2.521, 8.985], [9.583, 2.95, 6.142]], "O": [[5.903, 7.307, 1.52], [4.66, 6.62, 9.159], [10.029, 1.545, 0.929], [10.029, 7.198, 3.673], [7.157, 6.53, 10.029], [1.981, 0.86, 10.717], [5.133, 10.973, 2.201], [1.125, 9.367, 3.834], [5.807, 0.87, 4.828], [1.709, 8.973, 7.468], [6.933, 6.276, 4.643], [1.595, 6.428, 2.158], [0.255, 10.792, 9.267], [5.957, 9.935, 6.724], [2.985, 3.309, 10.098], [5.282, 4.738, 2.906], [7.191, 10.231, 0.906], [6.511, 4.069, 7.748], [0.488, 9.778, 0.507], [1.521, 1.159, 7.509], [3.963, 7.867, 6.94], [10.342, 3.538, 3.488], [1.953, 6.158, 10.719], [3.523, 9.027, 2.103], [11.012, 7.028, 8.875], [5.869, 8.819, 9.38], [1.124, 6.633, 5.19], [8.421, 4.258, 0.045], [8.603, 0.571, 4.988], [6.988, 8.966, 3.975], [3.983, 0.428, 6.7], [1.045, 3.583, 5.551], [7.562, 1.451, 7.304], [9.398, 9.955, 2.648], [7.034, 2.022, 2.218], [4.231, 2.43, 1.182], [9.481, 7.672, 0.934], [10.011, 0.397, 7.177], [7.767, 5.136, 2.55], [8.862, 9.465, 9.302], [3.843, 3.151, 4.922], [6.767, 7.092, 7.436], [3.111, 0.684, 3.496], [3.986, 2.996, 7.584], [3.845, 6.714, 4.49], [9.111, 4.928, 8.448], [9.919, 5.863, 6.044], [7.886, 1.028, 10.103], [6.025, 3.337, 10.323], [2.151, 5.243, 7.633], [10.921, 4.825, 0.531], [4.268, 5.074, 0.5], [6.81, 3.74, 4.818], [10.328, 8.511, 5.87], [0.269, 1.343, 4.668], [5.038, 0.26, 9.577], [2.648, 9.46, 9.974], [2.067, 3.97, 1.334]], "Si": [[5.037, 10.76, 5.648], [6.163, 7.245, 8.954], [3.475, 3.674, 0.533], [1.308, 5.428, 0.909], [6.659, 4.943, 3.747], [8.895, 1.424, 6.338], [0.066, 1.088, 8.245], [3.863, 10.335, 3.089], [10.742, 2.887, 4.87], [10.605, 7.021, 5.172], [1.434, 10.427, 10.462]], "Y": [[2.374, 8.428, 5.394], [4.647, 4.464, 8.983], [7.347, 10.923, 3.191], [6.48, 5.18, 0.639], [6.088, 1.342, 0.259], [10.428, 10.39, 4.506], [4.923, 2.302, 3.21], [10.573, 8.947, 8.013], [8.113, 3.11, 9.239], [0.284, 8.274, 2.121], [5.353, 9.201, 0.597], [8.087, 7.618, 2.692], [9.304, 10.504, 0.267], [2.334, 1.601, 5.426], [3.984, 9.568, 8.166], [3.278, 1.49, 8.903], [5.708, 2.591, 6.384], [9.469, 6.218, 10.322], [5.682, 7.904, 5.488], [0.521, 2.57, 11.052], [2.182, 7.052, 8.792], [7.197, 10.616, 8.641], [3.901, 6.66, 2.351], [2.724, 5.054, 5.563], [8.95, 3.198, 1.927], [7.9, 5.278, 6.587], [11.024, 4.412, 7.546]]}}, "structure_relaxed_by_dft": {"cubic_cell_side_angstrom": 11.039, "positions_angstrom": {"N": [[4.243, 9.642, 4.6], [10.739, 2.526, 8.97], [9.522, 2.981, 6.125]], "O": [[5.881, 7.292, 1.517], [4.647, 6.633, 9.172], [9.998, 1.526, 0.94], [10.0, 7.184, 3.67], [7.15, 6.508, 10.006], [1.989, 0.845, 10.716], [5.108, 10.944, 2.173], [1.138, 9.346, 3.831], [5.806, 0.861, 4.781], [1.715, 8.941, 7.475], [6.909, 6.236, 4.626], [1.557, 6.375, 2.249], [0.259, 10.749, 9.254], [5.961, 9.905, 6.689], [2.928, 3.308, 10.065], [5.246, 4.734, 2.857], [7.167, 10.198, 0.894], [6.426, 4.081, 7.689], [0.486, 9.72, 0.501], [1.528, 1.09, 7.48], [3.972, 7.839, 6.925], [10.336, 3.572, 3.487], [1.914, 6.224, 10.785], [3.494, 8.999, 2.074], [11.007, 6.916, 8.804], [5.882, 8.809, 9.343], [1.128, 6.618, 5.233], [8.381, 4.228, 0.039], [8.585, 0.585, 4.96], [6.983, 8.945, 3.958], [3.995, 0.432, 6.664], [1.042, 3.612, 5.591], [7.522, 1.467, 7.278], [9.385, 9.908, 2.628], [7.016, 2.032, 2.188], [4.226, 2.418, 1.15], [9.464, 7.628, 0.93], [9.959, 0.413, 7.179], [7.738, 5.121, 2.525], [8.853, 9.396, 9.269], [3.831, 3.159, 4.888], [6.758, 7.057, 7.412], [3.092, 0.695, 3.482], [3.902, 2.971, 7.525], [3.846, 6.699, 4.473], [9.059, 4.902, 8.427], [9.883, 5.872, 6.054], [7.881, 1.009, 10.061], [5.975, 3.322, 10.246], [2.263, 5.245, 7.675], [10.882, 4.78, 0.546], [4.24, 5.072, 0.461], [6.747, 3.686, 4.758], [10.314, 8.512, 5.858], [0.267, 1.372, 4.684], [5.032, 0.267, 9.521], [2.673, 9.426, 9.958], [2.072, 3.959, 1.363]], "Si": [[5.037, 10.723, 5.606], [6.162, 7.228, 8.929], [3.459, 3.667, 0.523], [1.279, 5.411, 0.97], [6.621, 4.917, 3.715], [8.862, 1.443, 6.316], [0.074, 1.079, 8.23], [3.834, 10.309, 3.068], [10.711, 2.923, 4.885], [10.579, 7.013, 5.169], [1.443, 10.383, 10.446]], "Y": [[2.376, 8.408, 5.397], [4.558, 4.476, 8.909], [7.337, 10.901, 3.167], [6.444, 5.152, 0.618], [6.076, 1.33, 0.248], [10.41, 10.378, 4.486], [4.909, 2.297, 3.185], [10.56, 8.883, 7.998], [8.056, 3.095, 9.199], [0.278, 8.245, 2.122], [5.317, 9.17, 0.58], [8.059, 7.589, 2.668], [9.279, 10.471, 0.251], [2.335, 1.612, 5.426], [4.002, 9.552, 8.137], [3.253, 1.478, 8.889], [5.659, 2.562, 6.357], [9.436, 6.181, 10.294], [5.688, 7.874, 5.471], [0.535, 2.552, 0.011], [2.212, 7.058, 8.818], [7.206, 10.576, 8.59], [3.875, 6.645, 2.334], [2.753, 5.047, 5.567], [8.937, 3.204, 1.93], [7.886, 5.224, 6.544], [11.024, 4.482, 7.574]]}}, "run_times": ["melt and quench on the learned potential PET-MAD-S 1.6 (with VASP's single points, to correct its pressure), 6 runs (99 atoms): 5,927 to 10,816 s each on 4 vCPUs (AMD EPYC).", "r²SCAN+rVV10 relaxation in VASP, 6 runs (99 atoms): 338 to 699 s each on 16 vCPUs (AMD EPYC, Intel Xeon).", "r²SCAN response to a field in VASP, 4 runs (99 atoms): 802 to 1,800 s each on 16 vCPUs (AMD EPYC).", "r²SCAN+rVV10 force constants in VASP, 4 runs (99 atoms): 264 to 670 s each on 16 vCPUs (AMD EPYC).", "r²SCAN+rVV10 elastic constants in VASP, 6 runs (99 atoms): 680 to 1,207 s each on 16 vCPUs (AMD EPYC, Intel Xeon).", "HSE06 levels in VASP, 4 runs (99 atoms): 138 to 338 s each on 16 vCPUs (AMD EPYC).", "r²SCAN optical spectrum in VASP, 4 runs (99 atoms): 454 to 1,057 s each on 16 vCPUs (AMD EPYC, Intel Xeon)."]}